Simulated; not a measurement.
{"formula": "Ca2Y2Zn3", "space_group": "R-3m", "property": "relaxed structure and formation energy", "method": {"name": "r²SCAN", "program": "dft", "known_error": "On alloys and other crystals with few anions or none in our tests, it missed measured formation enthalpies by 0.05 eV per atom and volumes by 1.5% on average. Its competing phases and elements may have used any of our builds. Put on one zero, their energies agreed within 0.13 meV per atom in nine of ten, but about one magnetic run in fifty ended in another state."}, "notes": ["A learned potential took the relaxation's first steps, and DFT finished it. No distortion of lower symmetry was looked for, except any that an order of spins or orbitals brings, so the crystal may be unstable against one.", "The hull is built from a list of measured and predicted phases of these elements, in the same method. Most of those were relaxed by a learned potential and then loosely by DFT, which in a few left the potential's cell as it was.", "In our tests the cohesive energies of 22 transition metals missed by 0.4 eV per atom on average, and a compound carries its elements' errors in proportion.", "The states at the Fermi level are averaged over about 0.1 eV.", "A label such as Zn1 counts that element's sites, in the structure's order.", "The formation energy is relative to fcc Ca, hcp Y (ferromagnetic in r²SCAN, unlike the real metal; the moments lower that metal by about 40 meV per Y atom) and hcp Zn.", "Our list of phases has no other structure of this formula, so none was compared."], "values": {"formation_energy_eV_per_atom": -0.228, "energy_above_hull_meV_per_atom": 76, "cohesive_energy_eV_per_atom": 2.63, "band_gap_eV": 0.0, "states_at_fermi_level_per_eV_per_atom": 0.46, "unenhanced_sommerfeld_coefficient_mJ_per_K2_per_mol_of_atoms": 1.08, "density_g_per_cm3": 4.12, "volume_Å3_per_atom": 26.14, "magnetic_order": "none", "dimensions_of_bonding": 3, "is_polar": false, "nearest_neighbours_Å": {"Y–Zn": 3.0, "Ca–Zn": 3.16}, "neighbours": {"Ca": "5 Zn (3 at 3.16, 1 at 3.20 and 1 at 3.30 Å), 3 Ca at 3.52 Å and 3 Y at 3.58 Å", "Y": "7 Zn (1 at 3.00, 3 at 3.01 and 3 at 3.09 Å), 3 Ca at 3.58 Å and 3 Y at 3.62 Å", "Zn1": "6 Y at 3.09 Å and 2 Ca at 3.20 Å", "Zn2": "4 Y (1 at 3.00 and 3 at 3.01 Å) and 4 Ca (3 at 3.16 and 1 at 3.30 Å)"}, "shortest_distances_of_other_pairs_Å": {"Zn–Zn": 3.47}, "lowest_mixture_of_other_formulas": [{"formula": "YZn2", "space_group": "Imma", "share_of_atoms": 0.429, "formation_energy_eV_per_atom": -0.453, "structure_is_by_analogy": true}, {"formula": "YZn", "space_group": "Pm-3m", "share_of_atoms": 0.286, "formation_energy_eV_per_atom": -0.385, "structure_is_from": "the Materials Project"}, {"formula": "Ca", "share_of_atoms": 0.286}], "energy_above_that_mixture_meV_per_atom": 76}, "structure": {"cell": {"a": 5.008, "c": 25.267}, "sites": [["Ca", "6c", 0, 0, 0.1268], ["Y", "6c", 0, 0, 0.3763], ["Zn", "3a", 0, 0, 0], ["Zn", "6c", 0, 0, 0.2574]], "relaxed_in": "r²SCAN", "before_relaxation": {"source": "a calculated one from the Alexandria database", "space_group": "R-3m", "cell": {"a": 5.039, "c": 25.408}, "sites": [["Ca", "6c", 0, 0, 0.1266], ["Y", "6c", 0, 0, 0.376], ["Zn", "3a", 0, 0, 0], ["Zn", "6c", 0, 0, 0.257]]}}, "notes_on_the_results": {"notes": ["No lower state came from starting with parallel or opposed spins. The first, coarse run had moments, which died in the relaxation."]}, "run_times": {"relaxation_and_ground_state": ["The learned potential PET-MAD, first guess at the structure, which DFT may not use (7 atoms): 12 s on 4 vCPUs (AMD EPYC).", "r²SCAN single point, 10 runs: from 7 s (7 atoms, 196 k-points, light settings) to 31 s (14 atoms, 98 k-points, spin-polarised, light settings) on 4 vCPUs, summing to 2.5 min.", "r²SCAN single point, 2 runs (14 atoms, 128 k-points, spin-polarised, light settings): 21 s each on 16 vCPUs (AMD EPYC).", "r²SCAN relaxation, 2 runs (7 atoms, 242 k-points, spin-polarised, 5 steps): 12 s each on 16 vCPUs (AMD EPYC).", "r²SCAN single point with band energies (7 atoms, 256 k-points, bands at 150 k-points): 8 s on 16 vCPUs (AMD EPYC).", "Together these used 31 vCPU-minutes."]}}